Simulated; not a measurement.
{"formula": "Mn7GeN2", "space_group": "P4/mmm", "property": "plasma frequency and Fermi velocity", "method": {"name": "r²SCAN", "program": "The DFT code and BoltzTraP2 26.3.1", "known_error": "In our tests on 28 metals, its plasma frequencies missed the measured ones by 13% in the median and were mostly too high, most of all in the magnets Fe and FeSn, at 1.7 and 2.6 times the measured."}, "notes": ["BoltzTraP2 interpolated the bands from 369 irreducible k-points. The sums over the Fermi surface are at 300 K, without spin–orbit coupling. The plasma frequency is Drude's, unscreened. All electrons are taken to have one mean free path λ, which isn't calculated. Correlations that make electrons heavier are left out.", "These are the figures of the magnetic order that is given, and can change much with that order.", "The remaining notes are on the crystal's structure and ground state.", "r²SCAN can give a metal moments that are too large, or that the real one lacks, and can choose the wrong order.", "r²SCAN's large moments on Mn made several metals' volumes over 5% too large in our tests."], "values": {"plasma_frequency_eV": 3.39, "rms_fermi_velocity_1e5_m_per_s": 3.4, "resistivity_times_mean_free_path_1e-16_ohm_m2": 15.5, "lowest_plasma_frequency_eV": 3.29, "highest_plasma_frequency_eV": 3.44, "resistivity_times_mean_free_path_along_best_axis_1e-16_ohm_m2": 14.4, "resistivity_times_mean_free_path_along_worst_axis_1e-16_ohm_m2": 18.2, "spin_polarisation_of_current_percent": -1}, "structure": {"cell": {"a": 3.988, "c": 7.952}, "sites": [["Mn", "1a", 0, 0, 0], ["Mn", "1b", 0, 0, 0.5], ["Mn", "1c", 0.5, 0.5, 0], ["Mn", "4i", 0, 0.5, 0.2456], ["Ge", "1d", 0.5, 0.5, 0.5], ["N", "2g", 0, 0, 0.2467]], "relaxed_in": "r²SCAN", "starting_structure": "a calculated one, made by putting other elements into a structure from the Materials Project or the Crystallography Open Database and relaxing it with the learned potential PET-OMat"}, "ground_state": {"method": "r²SCAN", "program": "dft", "energy_above_hull_meV_per_atom": 20, "magnetic_order": "ferrimagnetic"}, "notes_on_the_results": {"notes": ["The plasma frequency is 3.44 eV in the ab plane and 3.29 along c, with a root mean square of 3.39.", "The resistivity times λ is 14.4 × 10⁻¹⁶ Ω m² in the ab plane and 18.2 along c, with a harmonic mean of 15.5.", "The mean plasma frequency is 2.39 eV for the majority spin and 2.41 eV for the minority spin, which add in squares. In these sums the two spins have 0.19 and 0.29 states per eV and atom, with root-mean-square velocities of 3.77 and 3.13 × 10⁵ m/s. With one relaxation time, the current's spin polarisation is 1%, in favour of the minority spin."]}, "run_times": {"this_property": ["r²SCAN single point with band energies, 5 runs (10 atoms, 810 k-points, spin-polarised): from 14 s (bands at 65 k-points) to 25 s (bands at 320 k-points) on 16 vCPUs (AMD EPYC), summing to 1.8 min.", "BoltzTraP2, band interpolation and Boltzmann transport, 3 runs (10 atoms, 12 bands): from 5 s (65 irreducible k-points) to 8 s (369 irreducible k-points) on 4 vCPUs (AMD EPYC), summing to 20 s.", "Together these used 30 vCPU-minutes."]}}